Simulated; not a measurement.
{"formula": "Ba2SrCaAu", "space_group": "P4/mmm", "property": "electric field gradients and quadrupole couplings", "method": {"name": "r²SCAN", "program": "dft", "known_error": "These runs use's own PAW data, which differ from the ground state's."}, "notes": ["The gradients are for atoms at rest. Vzz is the tensor's principal value of largest size. A coupling is the size of eQVzz/h, for the isotope's tabulated quadrupole moment Q (Stone, IAEA, INDC(NDS)-0833, 2021).", "Spin–orbit coupling is left out, which can move the gradients at and beside Au. In our tests it moved some heavy elements' by next to nothing, and Bi's in Bi₂Se₃ by over half."], "caution": "Some of these results are doubtful; see the notes after them.", "values": {"sites": {"Ba": {"Vzz_1e21_V_per_m2": -6.18, "asymmetry": 0.21, "isotope": "137Ba", "quadrupole_coupling_size_MHz": 35.3, "highest_NQR_line_MHz": 17.8}, "Sr": {"Vzz_1e21_V_per_m2": -6.71, "asymmetry": 0.0, "isotope": "87Sr", "quadrupole_coupling_size_MHz": 49.5, "highest_NQR_line_MHz": 8.24}, "Ca": {"Vzz_1e21_V_per_m2": 0.0}, "Au": {"Vzz_1e21_V_per_m2": -12.2, "asymmetry": 0.0, "Vzz_axis": "along c (towards a neighbouring Sr)", "isotope": "197Au", "quadrupole_coupling_size_MHz": 162, "highest_NQR_line_MHz": 81.0}}}, "structure": {"cell": {"a": 6.413, "c": 6.235}, "sites": [["Ba", "2e", 0, 0.5, 0.5], ["Sr", "1a", 0, 0, 0], ["Ca", "1c", 0.5, 0.5, 0], ["Au", "1b", 0, 0, 0.5]], "relaxed_in": "r²SCAN", "starting_structure": "a calculated one from the Alexandria database"}, "ground_state": {"method": "r²SCAN", "program": "dft", "energy_above_hull_meV_per_atom": null, "magnetic_order": null}, "notes_on_the_results": {"notes": ["By Löwdin's projections in the DFT code, Au's d orbitals hold 9.68 electrons, and dxy + dx²−y² − (dxz + dyz)/2 − dz² is −0.01, with z along the axis of Vzz. These counts move charge from anions to cations, so they compare only between sites with like neighbours, and to about 0.03 electron. A positive imbalance makes Vzz more positive, but uneven p orbitals, which aren't counted, often outweigh it.", "At Ca, Vzz is under 0.005 in size, and is counted as zero.", "The gradient at Au is less sure than the known error says. Those of linear gold(I) were 11 to 38% too small, and those of square-planar gold(III) up to 1.9 mm/s off, most of all where the measured one is near zero.", "At Ba and Sr, a coarser mesh of k-points may change the gradient by up to a quarter, or by 0.04 × 10²¹ V/m² where it is small.", "The remaining notes are on the crystal's structure and ground state.", "We don't give the energy above the hull, which is in doubt."]}, "run_times": {"this_property": ["r²SCAN single point with electric field gradients (5 atoms, 1,458 k-points): 37 s on 4 vCPUs (Intel Xeon).", "r²SCAN single point with electric field gradients on a coarser k-mesh as a check (5 atoms, 686 k-points): 40 s on 4 vCPUs (Intel Xeon).", "r²SCAN single point (5 atoms, 360 k-points): 20 s on 4 vCPUs (Intel Xeon).", "Together these used 6.5 vCPU-minutes."]}}